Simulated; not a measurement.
{"formula": "Cd(VO)2(PO4)2", "space_group": "P2_1/c", "property": "magnetic ordering temperature, exchange couplings and magnons", "method": {"name": "r²SCAN+U (U = 1 eV on V) fit to collinear orders' energies, with a classical Monte Carlo", "program": "The DFT code and UppASD 6.0.2", "known_error": "On oxides and fluorides with a U it was mostly too low, and came within a quarter of the measured ordering temperature for 7 of 9 in our first test but only 1 of 11 in a second, where it gave 0.1 to 2 times the measured one, and it was far too high for a ferromagnetic iodide."}, "notes": ["These values belong to the calculated collinear order, which may well not be the real one, and another order would have others.", "The couplings are from the energies of collinear orders, with the relaxed crystal held. 23 runs were made, in cells of up to 120 atoms. The k-meshes have 6 to 12 points.", "The model leaves out anisotropy, which can hold a collinear order against a small gain.", "The Curie–Weiss temperature is much rougher than an ordering temperature, and can have the wrong sign where couplings compete.", "A coupling's neighbours are the number of such pairs that an atom of its first site has, on average.", "With the same couplings, quantum spins S would have mean-field and Curie–Weiss temperatures (S + 1)/S times as large as these classical ones.", "With a U the couplings and magnons may still be too strong. Classical spins order too low, which can hide that in the temperature.", "An element's sites are numbered as they come in the structure.", "The remaining notes are on the crystal's structure and ground state.", "r²SCAN+U can choose the wrong magnetic order, or give one to a crystal that really has none.", "A U can give moments to a compound with one d electron that really has none, as it does the metal SrVO₃, and VO₂, whose ions really pair."], "caution": "Some of these results are doubtful; see the notes after them.", "values": {"curie_temperature_K": null, "mean_field_temperature_K": null, "curie_weiss_temperature_K": 0.84, "model_keeps_the_order": false, "magnon_bandwidth_meV": null, "mean_spins_with_what_they_induce_μB": {"V1": 1.0, "V2": 1.0}, "chief_couplings": [{"pair": "V1–V1", "distance_Å": 3.46, "neighbours": 1, "J_meV": 0.11}, {"pair": "V1–V1", "distance_Å": 5.18, "neighbours": 2, "J_meV": -0.84}, {"pair": "V1–V1", "distance_Å": 6.59, "neighbours": 1, "J_meV": 0.02}, {"pair": "V1–V2", "distance_Å": 3.6, "neighbours": 1, "J_meV": 0.14}, {"pair": "V1–V2", "distance_Å": 4.45, "neighbours": 1, "J_meV": 0.04}, {"pair": "V1–V2", "distance_Å": 5.19, "neighbours": 1, "J_meV": 0.17}, {"pair": "V1–V2", "distance_Å": 5.24, "neighbours": 1, "J_meV": 0.11}, {"pair": "V1–V2", "distance_Å": 5.75, "neighbours": 1, "J_meV": -0.03}, {"pair": "V1–V2", "distance_Å": 6.03, "neighbours": 1, "J_meV": 0.08}, {"pair": "V1–V2", "distance_Å": 6.26, "neighbours": 1, "J_meV": 0.05}, {"pair": "V1–V2", "distance_Å": 6.32, "neighbours": 1, "J_meV": 0.03}, {"pair": "V1–V2", "distance_Å": 6.35, "neighbours": 1, "J_meV": 0.01}, {"pair": "V2–V2", "distance_Å": 5.13, "neighbours": 1, "J_meV": -0.24}, {"pair": "V2–V2", "distance_Å": 5.18, "neighbours": 2, "J_meV": 0.28}, {"pair": "V2–V2", "distance_Å": 5.34, "neighbours": 2, "J_meV": 0.24}]}, "structure": {"cell": {"a": 5.179, "b": 7.963, "c": 17.224, "beta": 92.83}, "sites": [["Cd", "4e", 0.0944, 0.2239, 0.1829], ["V", "4e", 0.1583, 0.6258, 0.569], ["V", "4e", 0.457, 0.0332, 0.3518], ["P", "4e", 0.3348, 0.0628, 0.8151], ["P", "4e", 0.3595, 0.2323, 0.5154], ["O", "4e", 0.0949, 0.0109, 0.8596], ["O", "4e", 0.1353, 0.1371, 0.0111], ["O", "4e", 0.2051, 0.6951, 0.1103], ["O", "4e", 0.2321, 0.5926, 0.8171], ["O", "4e", 0.3016, 0.5203, 0.2352], ["O", "4e", 0.3225, 0.2452, 0.3002], ["O", "4e", 0.3257, 0.106, 0.4496], ["O", "4e", 0.3278, 0.1437, 0.5951], ["O", "4e", 0.3828, 0.6771, 0.4847], ["O", "4e", 0.4141, 0.5078, 0.642]], "relaxed_in": "r²SCAN+U (U = 1 eV on V)", "starting_structure": "a measured one from the Crystallography Open Database"}, "ground_state": {"method": "r²SCAN+U", "program": "dft", "energy_above_hull_meV_per_atom": 0, "magnetic_order": "ferromagnetic", "kind_of_order_is_decided_in_this_method": false}, "notes_on_the_results": {"notes": ["Some of its fitted couplings may be false, so none of these values can be relied on.", "They are fitted to E = −Σ J e·e over pairs of unit vectors, so a positive J favours parallel spins. There are 16 couplings, out to 6.6 Å, which take in those of longer bonds. Of the couplings, 1 is too small to tell from none, and taken as none. The fit misses the energies by 0.00 meV per spin, where those energies span 1.3 meV per spin. One of the orders lies 0.60 meV per spin below the calculated order.", "All of one atom's couplings add up to: V1 −0.96, V2 +1.40 meV.", "Cooled in UppASD, the model ends in a spiral or canted state, 0.68 meV per spin below this order. That gain is 86.1% of the cooled state's energy. In that state the V2–V2 pairs at 5.13 Å that are parallel in this order have a mean cosine of −1.00, and the V1–V1 pairs at 5.18 Å that are parallel in this order have a mean cosine of −1.00.", "In a classical Monte Carlo (UppASD) the cooled state orders at 3.2 K, against 7.1 K in mean field. Since that state isn't the collinear order that was calculated, neither of its temperatures is given as a value.", "The fit has strong couplings of opposite signs at about 5.1 Å. They may stand in for a longer bond that it lacks, in which case its ordering temperature and magnons may be far off.", "The remaining notes are on the crystal's structure and ground state.", "The magnetic order is undecided, since the lowest states are too close to rank with confidence.", "The gap depends on the order: in r²SCAN+U and on the same k-points, another state, with opposed spins and no net moment, has a gap that is 0.17 eV wider."]}, "run_times": {"this_property": ["r²SCAN+U single point, 23 runs (spin-polarised): from 25 s (60 atoms, 12 k-points) to 3.8 min (120 atoms, 8 k-points) on 16 vCPUs, summing to 24 min.", "UppASD, classical Heisenberg Monte Carlo temperature scan with the model's ground state (8 spins and 54 couplings per cell, supercells of some thousands of spins): 48 s on 16 vCPUs (AMD EPYC).", "Together these used 6.7 vCPU-hours."]}}